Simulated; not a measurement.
{"formula": "RaY2CoO5", "space_group": "Immm", "property": "effective masses", "method": {"name": "r²SCAN+U without spin–orbit coupling or phonons, as the bare bands' conductivity masses, averaged over each edge's carriers at 300 K", "program": "The DFT code and BoltzTraP2 26.3.1"}, "notes": ["A carrier's mass is the harmonic mean over directions.", "The distance to the next band is the least at one k-point, among the states within 0.1 eV of the edge.", "The masses are averaged over magnetic domains.", "The moments are held in their order, which a real crystal may have lost at 300 K. Another order, even of nearly the same energy, can halve or double a heavy mass.", "These masses can depend strongly on the U, and with the same U two codes differed by a quarter in one of our tests. Real carriers in such a crystal may hop as small polarons, which are left out.", "The remaining notes are on the crystal's structure and ground state.", "Nearly all the compounds of Ra from which the hull is built are copies of like elements' compounds, so a missing competing phase is likelier than usual.", "In our tests on oxides, the gap in r²SCAN with a U missed measured ones by 0.5 eV on average, and was about as often too wide as too narrow.", "r²SCAN+U can choose the wrong magnetic order, or give one to a crystal that really has none."], "caution": "Some of these results are doubtful; see the notes after them.", "structure": {"cell": {"a": 3.778, "b": 5.839, "c": 11.525}, "sites": [["Ra", "2a", 0, 0, 0], ["Y", "4j", 0.5, 0, 0.2959], ["Co", "2c", 0.5, 0.5, 0], ["O", "2d", 0.5, 0, 0.5], ["O", "8l", 0, 0.2384, 0.3477]], "relaxed_in": "r²SCAN+U (U = 2.3 eV on Co)", "starting_structure": "a guess, made by putting other elements into another crystal's structure, with its cell estimated from like compounds, by learned potentials and a fit to DFT's volumes"}, "values": {"electron_mass_mₑ": 0.78, "electron_masses_by_direction_mₑ": {"along c": 0.59, "along a": 0.83, "along b": 1.1}, "electron_density_of_states_mass_mₑ": 0.77, "effective_density_of_conduction_states_at_300_K_per_cm3": 1.7e+19, "distance_to_the_next_conduction_band_of_its_spin_eV": 0.26, "hole_mass_mₑ": 5.2, "hole_masses_by_direction_mₑ": {"along a": 2.3, "along c": 11, "along b": 20}, "hole_density_of_states_mass_mₑ": 8.0, "effective_density_of_valence_states_at_300_K_per_cm3": 5.7e+20, "distance_to_the_next_valence_band_of_its_spin_eV": 0.14}, "ground_state": {"method": "r²SCAN+U", "program": "dft", "energy_above_hull_meV_per_atom": 0, "magnetic_order": "antiferromagnetic"}, "notes_on_the_results": {"notes": ["The magnetic cell is twice as large as the crystal's primitive cell. That folds the bands, so the next band can be the same one, brought from another wavevector."], "on_the_method": {"known_error": "We have no test on magnets or on bands as narrow as its holes', whose masses depend strongly on the functional and the U, and whose real carriers often hop as small polarons."}}, "run_times": {"this_property": ["r²SCAN+U single point with band energies, 5 runs (18 atoms, 180 k-points, spin-polarised): from 35 s (bands at 72 k-points) to 1.9 min (bands at 320 k-points) on 16 vCPUs (Intel Xeon), summing to 6.6 min.", "BoltzTraP2, band interpolation and Boltzmann transport (18 atoms, 10 bands, 563 irreducible k-points): 8 s on 4 vCPUs (Intel Xeon).", "Together these used 1.8 vCPU-hours."]}}